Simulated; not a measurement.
{"step": "Ir(CH2CHCHCH2)(Cp)* + O* → Ir(CH2CHCHCH2)* + cyclo[CH(O)CHCHCHCH]*", "abbreviations": {"Cp": "cyclopentadienyl, C5H5"}, "face": "Ir(111)", "about": "Part of a network of reactions for the thermal atomic layer deposition of Ir on itself. The slab was cut from the crystal at rev-vdW-DF2's lattice (a = 3.859 Å), and is 11.1 Å thick, with its lowest 67% of atoms held. In rev-vdW-DF2's tests of this slab with Cl, CO and an adatom, a finer k-mesh than the energies' moved an energy of adsorption by up to 0.02 eV (1.0%), a wider cell (where the site was the same) by 0.05 eV (2.3%), and more held layers by 0.06 eV (2.9%), where the percentages are of those energies' mean size.", "method": "Plane-wave PAW DFT in our DFT code. rev-vdW-DF2 made the structures and vibrations, from starts that learned potentials proposed, and r²SCAN+rVV10, optB88-vdW and RPBE are single points on those structures. optB88-vdW is close kin to rev-vdW-DF2, so their agreement shows little, and RPBE has no dispersion, so it binds large fragments too weakly. A star marks what is adsorbed. Each fragment is alone in its cell on a clean face, where a film that grows is crowded and rough. Energies are electronic, with no zero-point energy unless they say so. The slab is Ir150, with its lowest 100 atoms held, in a cell of 1.61 nm² by 32.5 Å, with a dipole correction. Its k-mesh is 2×2 shifted for structures and 3×3 shifted for energies, which are extrapolated from a Gaussian smearing of 0.2 eV. Each energy had a search for lower electronic states. rev-vdW-DF2's also tested for a magnet, and the other methods have spin only where it found one. Wavenumbers are with the slab held still, so by the reduced mass the stretch of a bond to one of its atoms is too low, by up to about half where that atom is much the lighter. Reactants and products are each at their lowest found, and apart, from runs that aren't among those timed here. For a metal complex that any cycle doses, a whole silane, H2, O2, O3 and N2O, that is only among the forms in which it lands from the gas. Atoms count as bonded within 1.22 times the sum of their covalent radii plus 0.1 Å, and hollows of different stacking aren't told apart.", "search": "The learned potential PET-MAD began 64 scans, and refined the lowest. Another learned potential climbed from 32 copies of the lowest tops. DFT tried 3 of the lowest paths, and a lower one may exist. Moves between sites and conformers are taken to be faster than the step. One calculator jumped between all these structures, which is the likely cause of any warning on its trajectory's energy.", "known_errors": ["Against 15 barriers of small molecules on Ru, Rh, Ir and NiAl, derived from measurements (three are those of functionals that match molecular beams, one of them RPBE), the mean absolute error was 0.41 eV (46% of the mean size) in rev-vdW-DF2, 0.50 (55%) in r²SCAN+rVV10, 0.35 (39%) in optB88-vdW and 0.16 (18%) in RPBE. On average rev-vdW-DF2 put the 7 from the gas 0.56 eV (77%) too low, the 5 splittings on the surface 0.29 eV (31%) too low and the 3 recombinations 0.28 eV (22%) too high. In rev-vdW-DF2, 29 differences between them of over 0.2 eV (0.87 on average) were 58% off, and 86% had the right sign. So rev-vdW-DF2 missed our pass mark (0.2 eV and 25%, with differences under 50% off and 85% right in sign). RPBE met it. Trends between faces are barely tested. No measured case had a halogen, a precursor or a large ligand, or was on Mo or a silicide.", "In all 26 whole reactions that were checked against tabulated enthalpies (of metal halides, carbonyls and RuO₄), all four methods put the way from the gaseous precursor to the film too far uphill, by a mean 1.6 to 1.9 eV a molecule (47% to 57% of the mean size). Their spread doesn't show this error, and how it's shared among the steps is unknown.", "A random 162 steps were searched again on PET-MAD alone, about three times as hard and from another seed. In rev-vdW-DF2 its top was over 0.1 eV lower (about 14% of a typical barrier) in 24, and that much higher in 11. Only 10 of the lower ones were converged saddles that lead to the products, and those were at most 0.5 eV lower.", "As a test of the program alone, VASP made r²SCAN+rVV10 single points on the same structures for 1099 steps of smaller fragments without spin. Its barriers differed from our DFT code's by a mean 0.004 eV (0.6% of their mean size), and by at most 0.03."], "outcome": "On the lowest proposed path DFT couldn't converge this step's saddle, so the barrier is only an estimate, which may be too high or too low. The top is no stationary point: DFT relaxed it with its reacting coordinates held where PET-MAD's path was highest, and with springs on any other bond within the adsorbate that was about to part. ", "reaction_energy_eV": {"rev-vdW-DF2": -2.54, "r²SCAN+rVV10": -2.72, "optB88-vdW": -2.45, "RPBE": -1.81, "range": "0.91 eV, 38% of their mean size (0.27 eV without RPBE)", "signs": "agree"}, "in_rev-vdW-DF2": {"apart": {"Ir(CH2CHCHCH2)(Cp)*": "C to 1 Ir", "O*": "O to 3 Ir", "Ir(CH2CHCHCH2)*": "Ir to 3 Ir", "cyclo[CH(O)CHCHCHCH]*": "O to 1 Ir; C to 1 Ir (×4)"}, "at_the_top": {"bonds_to_the_slab_Å": {"C14–Ir(s)": [2.15], "C16–Ir(s)": [2.1], "C18–Ir(s)": [2.2], "O22–Ir(s)": [2.03, 2.04, 2.07]}, "own_bonds_Å": {"Ir1–C2": 2.13, "Ir1–C5": 2.12, "C2–C5": 1.43, "Ir1–C7": 2.13, "C5–C7": 1.44, "Ir1–C9": 2.12, "C7–C9": 1.43, "Ir1–C14": 2.2, "C12–C14": 1.47, "Ir1–H15": 1.93, "C14–H15": 1.16, "Ir1–C16": 2.31, "C14–C16": 1.52, "Ir1–H17": 1.85, "C16–H17": 1.2, "C16–C18": 1.51, "C12–C20": 1.37, "C18–C20": 1.46}, "bader_charge_e": -0.62, "bader_charges_e": {"Ir1": 0.45, "C2": -0.08, "C5": -0.07, "C7": -0.08, "C9": -0.07, "C12": -0.04, "C14": -0.25, "C16": -0.17, "C18": -0.08, "C20": -0.02, "O22": -0.79}, "work_function_eV": {"clean": 5.75, "with_it": 4.43}, "d_band_centre_of_the_bonded_atoms_when_clean_eV": -2.13, "largest_move_of_a_slab_atom_Å": 0.12, "wavenumbers_cm-1": "39i 13i 32 68 78 91 113 165 218 257 296 312 338 348 388 412 431 465 469 487 569 594 650 688 726 746 770 796 797 801 881 886 891 901 918 920 958 967 976 1016 1030 1041 1045 1078 1158 1189 1200 1252 1317 1360 1369 1404 1460 1461 1467 2044 2412 3011 3017 3033 3081 3092 3099 3105 3115 3133"}}, "notes": ["Ir(CH2CHCHCH2)(Cp)* is taken as it lands from the gas, with no full bond from its Ir to the slab. A form with one may be much lower, and may be the one in which it lands on another face.", "Whatever has over nine atoms other than H is in a wider cell than the rest. Each energy is taken against its own cell's clean slab."], "run_times": ["a search for a fragment's poses with the learned potential PET-MAD (171 atoms): 1,483 s on 16 vCPUs (Intel Xeon).", "a search for a step's saddles with the learned potential PET-MAD (172 atoms): 7,693 s on 16 vCPUs (AMD EPYC).", "rev-vdW-DF2 search for a saddle and its ends in our DFT code, with the learned potential PET-MAD choosing the steps (172 atoms): 16,347 s on 16 vCPUs (Intel Xeon).", "rev-vdW-DF2 relaxation of a slab in our DFT code (150 atoms): 177 s on 16 vCPUs (AMD EPYC).", "a run of our DFT code that needed more memory, 2 runs (150 to 172 atoms): 257 to 304 s each on 16 vCPUs (AMD EPYC).", "rev-vdW-DF2 single point on a slab in our DFT code, with a search for lower electronic states, 2 runs (150 to 172 atoms): 979 to 2,776 s each on 32 vCPUs (AMD EPYC, Intel Xeon).", "r²SCAN+rVV10 single point on a slab in our DFT code, with a search for lower electronic states, 2 runs (150 to 172 atoms): 796 to 1,522 s each on 16 vCPUs (AMD EPYC, Intel Xeon).", "optB88-vdW single point on a slab in our DFT code, with a search for lower electronic states, 2 runs (150 to 172 atoms): 234 to 341 s each on 16 vCPUs (AMD EPYC).", "RPBE single point on a slab in our DFT code, with a search for lower electronic states, 2 runs (150 to 172 atoms): 158 to 256 s each on 16 vCPUs (AMD EPYC).", "rev-vdW-DF2 single point on a slab in our DFT code, with a search for lower electronic states (150 atoms): 92 s on 16 vCPUs (AMD EPYC).", "searches for saddles and their ends with a learned potential, and not DFT (172 atoms): 30 s on one shared H100.", "rev-vdW-DF2 force constants of an adsorbate by finite differences in our DFT code, 4 runs (172 atoms): 1,436 to 9,179 s each on 16 vCPUs (AMD EPYC, Intel Xeon)."]}